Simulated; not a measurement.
{"material": "amorphous Al₀.₆Ti₀.₄O₁.₇ on monolayer MoTe₂", "family": "amorphous insulators on monolayer channels", "design": {"channel": "MoTe2", "host": "Al", "guest": "Ti", "share": 0.4, "nitrogen": 0}, "what": "one periodic stack of amorphous Al₀.₆Ti₀.₄O₁.₇ and monolayer MoTe₂, with two interfaces", "formula": "Al34Mo12Ti23H8O101Te24", "method": "A stack is periodic, with one perfect trigonal prismatic sheet of 12 formula units between the two faces of a film of the insulator. The film was melted and quenched alone by the learned potential PET-MAD, with every mass set to 25 u, and four hydrogens on each face, which extra anions balance (two H₂O in an oxide). Restraints kept it within 21 Å, the anions apart, and each hydrogen on an anion near its face. That potential, with D3's dispersion, laid the sheet on the film and set the stack's height. Then r²SCAN+rVV10 relaxed its atoms for up to about eight steps at Γ, and r²SCAN at one other k-point lined up the sheet and the film's middle by the potentials at their atoms. The insulator's edges are medians over 6 cells of the glass alone, which PET-MAD quenched and r²SCAN relaxed. They are from PBE0 with 1/ε∞ of exact exchange, in one snapshot of PET-MAD's zero-point and 300 K vibrations. The sheet is cut from the 2H crystal, as r²SCAN+rVV10 relaxes that. Its edges are the free sheet's in HSE06, each moved as spin–orbit coupling moves r²SCAN's. The code is our DFT code, but for the crystal, the spin–orbit shifts and the glass's ε∞, which are VASP's.", "check_against_measurements": {"summary": "This method failed its check, against 20 barriers for holes by photoemission on MoS₂ and WS₂ of one or more layers. A change of insulator was 1.31 eV off (root mean square), where 0.5 was allowed and predicting no change gives 1.28. The values were 1.0 eV off, and the worst, one each of TiO₂ and ZnO, 2.5 eV. Three changes of channel on silica were 0.95 eV off, against 0.57. Six conduction edges by internal photoemission were from 0.4 eV too low to 1.4 eV too high. These figures are from before hydrogen was tethered to the anions in the melt. The channel's gap, which the barrier for electrons subtracts, is unchecked, as are the density, the permittivity and the bonds.", "properties": {}}, "caveats": ["The barriers rest on the dipoles of the film's faces, which the potential and the assumed amount of hydrogen set, and the standard errors leave that out. The potential feels no long-range field, and nothing keeps a film unpolarised. So a stack's barriers are for the film's middle, between faces whose own can differ by 2 eV. An insulator that is grown on a sheet may meet it quite differently, and its screening of the sheet's gap isn't included.", "A stack has a gap if r²SCAN gives it over 0.3 eV at its one k-point. The others are averaged in, and the mean is unsound if they are the majority.", "By our own rule, a cell is partly crystallised if its cations' strongest Bragg peak is over half a perfect crystal's. Glassy ones have 0.15 to 0.4 of it, and some lie between.", "The hybrid's gaps of these glasses can miss those of real films by about 2 eV either way. Silica's is 9.9 eV against a measured 8.9 (Afanas'ev and Stesmans, 2000).", "The quick quench leaves defects in some films, such as molecules of water, or silicon with under four anions."], "this_stack": {"electron_barrier_ev": 0.605, "hole_barrier_ev": 3.871, "r2scan_gap_at_one_k_point_ev": 0.914}, "mean_of_all_stacks": {"electron_barrier_ev": 0.632, "hole_barrier_ev": 3.848, "percent_with_a_gap": 100.0}, "partly_crystallised": false, "strongest_bragg_peak_of_the_cations": 0.178, "closest_pair_across_without_hydrogen": {"atoms": "Te–O", "angstrom": 3.03}, "hydrogens_on_no_anion": 0, "oxygens_with_two_or_more_hydrogens": 0, "quench_ps": 15.0, "structure_from_learned_potential": {"lattice_angstrom": [[12.271, 0.0, 0.0], [-6.135, 10.627, 0.0], [0.0, 0.0, 25.464]], "sites_fractional": [["Mo", 0.1394, 0.6302, 0.0579], ["Te", 0.8048, 0.2945, 0.9865], ["Te", 0.8043, 0.2937, 0.1257], ["Mo", 0.3053, 0.9624, 0.0573], ["Te", 0.9732, 0.6303, 0.987], ["Te", 0.9716, 0.6298, 0.1276], ["Mo", 0.1388, 0.1305, 0.0575], ["Te", 0.8041, 0.7961, 0.9878], ["Te", 0.8064, 0.7965, 0.1292], ["Mo", 0.3056, 0.4634, 0.0586], ["Te", 0.9706, 0.1281, 0.9867], ["Te", 0.9731, 0.1314, 0.1283], ["Mo", 0.4708, 0.7946, 0.0599], ["Te", 0.1404, 0.4639, 0.9872], ["Te", 0.1371, 0.4627, 0.1285], ["Mo", 0.4724, 0.2961, 0.0575], ["Te", 0.1389, 0.9634, 0.9868], ["Te", 0.1391, 0.9637, 0.1277], ["Mo", 0.6389, 0.6296, 0.059], ["Te", 0.3056, 0.2978, 0.9872], ["Te", 0.3059, 0.2961, 0.1282], ["Mo", 0.8056, 0.9628, 0.0589], ["Te", 0.4721, 0.6297, 0.9885], ["Te", 0.4717, 0.6284, 0.13], ["Mo", 0.6368, 0.1273, 0.057], ["Te", 0.3071, 0.7954, 0.9874], ["Te", 0.3038, 0.7966, 0.1291], ["Mo", 0.8055, 0.4627, 0.057], ["Te", 0.4718, 0.129, 0.9865], ["Te", 0.4709, 0.1283, 0.1275], ["Mo", 0.9721, 0.797, 0.0576], ["Te", 0.6388, 0.4641, 0.9873], ["Te", 0.6396, 0.4611, 0.1285], ["Mo", 0.9728, 0.2962, 0.0569], ["Te", 0.6364, 0.9576, 0.9893], ["Te", 0.6389, 0.9641, 0.1294], ["O", 0.4854, 0.4628, 0.6587], ["O", 0.2813, 0.7907, 0.5305], ["O", 0.6965, 0.0534, 0.429], ["O", 0.6627, 0.8702, 0.5246], ["Ti", 0.2416, 0.4466, 0.5896], ["O", 0.8273, 0.8956, 0.3449], ["Al", 0.1248, 0.2272, 0.4861], ["O", 0.7197, 0.6808, 0.4385], ["O", 0.0148, 0.8707, 0.4213], ["O", 0.9855, 0.1993, 0.4527], ["Al", 0.7322, 0.0646, 0.7603], ["Al", 0.3173, 0.5331, 0.4635], ["O", 0.8164, 0.2083, 0.7894], ["O", 0.2284, 0.5427, 0.7823], ["O", 0.4418, 0.3713, 0.3954], ["Al", 0.8598, 0.5674, 0.6137], ["O", 0.4698, 0.221, 0.4718], ["O", 0.6282, 0.7094, 0.6977], ["Al", 0.9593, 0.8467, 0.585], ["O", 0.8688, 0.7831, 0.7466], ["O", 0.5888, 0.3085, 0.659], ["Ti", 0.3676, 0.657, 0.8357], ["O", 0.7768, 0.9483, 0.7457], ["O", 0.3806, 0.6258, 0.3165], ["O", 0.7379, 0.9676, 0.6199], ["O", 0.0616, 0.9912, 0.7632], ["O", 0.6763, 0.0665, 0.8843], ["Al", 0.7314, 0.569, 0.335], ["O", 0.0701, 0.4125, 0.702], ["O", 0.2928, 0.4069, 0.7365], ["Ti", 0.2708, 0.7821, 0.4606], ["Al", 0.2398, 0.5232, 0.7105], ["Al", 0.6071, 0.4459, 0.6269], ["O", 0.7656, 0.1583, 0.5169], ["O", 0.5736, 0.7015, 0.5935], ["O", 0.4824, 0.7834, 0.8767], ["Ti", 0.9507, 0.3553, 0.7637], ["Al", 0.3927, 0.0665, 0.4966], ["Ti", 0.9766, 0.4165, 0.6444], ["O", 0.0734, 0.4055, 0.3683], ["Ti", 0.6635, 0.2284, 0.6927], ["Al", 0.6088, 0.9852, 0.6391], ["Al", 0.8249, 0.4698, 0.4216], ["Al", 0.8962, 0.9308, 0.7757], ["O", 0.4955, 0.3207, 0.5779], ["Al", 0.3535, 0.9001, 0.5803], ["O", 0.458, 0.5852, 0.4237], ["O", 0.4559, 0.7868, 0.4718], ["Ti", 0.8313, 0.0544, 0.4841], ["O", 0.0687, 0.834, 0.6802], ["Al", 0.502, 0.6153, 0.6517], ["O", 0.509, 0.0232, 0.4817], ["Ti", 0.6526, 0.1778, 0.4691], ["Al", 0.2105, 0.114, 0.7824], ["O", 0.5038, 0.2193, 0.3141], ["Ti", 0.4097, 0.0979, 0.7384], ["O", 0.6426, 0.0713, 0.3237], ["Al", 0.5599, 0.3465, 0.5165], ["Ti", 0.8513, 0.8234, 0.4051], ["O", 0.6082, 0.606, 0.3466], ["O", 0.5943, 0.9423, 0.79], ["O", 0.3428, 0.5787, 0.6525], ["O", 0.9044, 0.4417, 0.2272], ["O", 0.7202, 0.4951, 0.2757], ["O", 0.8728, 0.1511, 0.354], ["O", 0.2439, 0.3659, 0.4518], ["O", 0.5925, 0.1804, 0.3989], ["O", 0.7556, 0.5739, 0.664], ["O", 0.8755, 0.7004, 0.3551], ["O", 0.3031, 0.1898, 0.6388], ["Ti", 0.2242, 0.3915, 0.805], ["O", 0.6338, 0.2111, 0.233], ["Al", 0.4384, 0.1799, 0.6183], ["Ti", 0.5872, 0.817, 0.7392], ["O", 0.263, 0.9549, 0.4642], ["O", 0.388, 0.9485, 0.2886], ["O", 0.7164, 0.5297, 0.5716], ["O", 0.2294, 0.3403, 0.6411], ["O", 0.1103, 0.4668, 0.5963], ["Al", 0.1421, 0.6406, 0.7794], ["O", 0.9914, 0.5058, 0.788], ["Al", 0.7326, 0.8333, 0.582], ["Ti", 0.7542, 0.6214, 0.5063], ["O", 0.2624, 0.7321, 0.8288], ["O", 0.1502, 0.2307, 0.3613], ["Ti", 0.1501, 0.151, 0.606], ["O", 0.9626, 0.5518, 0.3844], ["Ti", 0.763, 0.2531, 0.573], ["O", 0.6762, 0.2989, 0.5204], ["O", 0.1103, 0.7245, 0.4426], ["O", 0.79, 0.3321, 0.3225], ["O", 0.3138, 0.1378, 0.3851], ["O", 0.4747, 0.6933, 0.7775], ["O", 0.1753, 0.693, 0.3421], ["O", 0.3839, 0.8737, 0.3976], ["O", 0.8327, 0.3369, 0.7005], ["Al", 0.0964, 0.7384, 0.6411], ["O", 0.4993, 0.8454, 0.6858], ["O", 0.3301, 0.2073, 0.7362], ["Al", 0.1122, 0.5552, 0.3854], ["O", 0.5718, 0.194, 0.7554], ["O", 0.2212, 0.6693, 0.7149], ["O", 0.6375, 0.1436, 0.615], ["O", 0.3849, 0.0559, 0.5664], ["Al", 0.2771, 0.2622, 0.4093], ["Al", 0.1821, 0.9985, 0.4191], ["O", 0.8281, 0.7843, 0.5382], ["O", 0.2295, 0.6019, 0.4378], ["O", 0.8453, 0.5634, 0.4776], ["Al", 0.5749, 0.5225, 0.4188], ["Al", 0.3362, 0.3249, 0.6857], ["Ti", 0.4986, 0.7719, 0.5394], ["O", 0.4128, 0.9634, 0.8578], ["O", 0.9858, 0.7177, 0.5888], ["O", 0.2887, 0.0358, 0.8023], ["Ti", 0.7499, 0.37, 0.2595], ["O", 0.6765, 0.0778, 0.6985], ["Al", 0.2924, 0.8577, 0.3412], ["O", 0.843, 0.417, 0.5974], ["O", 0.017, 0.1134, 0.6462], ["Al", 0.8906, 0.0989, 0.6103], ["O", 0.9066, 0.9743, 0.8409], ["O", 0.9099, 0.0603, 0.5445], ["O", 0.7192, 0.9444, 0.2661], ["Ti", 0.4834, 0.2425, 0.3831], ["Al", 0.5336, 0.9201, 0.4277], ["O", 0.5896, 0.8457, 0.3742], ["Ti", 0.5313, 0.0992, 0.2854], ["O", 0.3206, 0.4985, 0.8604], ["O", 0.2639, 0.8209, 0.6354], ["O", 0.8428, 0.9411, 0.4452], ["O", 0.8401, 0.8254, 0.6322], ["O", 0.4346, 0.0756, 0.6703], ["Al", 0.037, 0.8365, 0.7443], ["Al", 0.0216, 0.2541, 0.3854], ["O", 0.1651, 0.2722, 0.5511], ["O", 0.3507, 0.565, 0.5329], ["O", 0.1151, 0.7795, 0.7841], ["Ti", 0.7417, 0.9757, 0.3365], ["O", 0.3604, 0.9196, 0.747], ["Al", 0.2785, 0.8836, 0.8089], ["Al", 0.7805, 0.7217, 0.6869], ["O", 0.1775, 0.8981, 0.36], ["O", 0.8931, 0.2439, 0.6109], ["Al", 0.3404, 0.8177, 0.6948], ["O", 0.1731, 0.1312, 0.4531], ["O", 0.1946, 0.2145, 0.8274], ["O", 0.0583, 0.3164, 0.8026], ["O", 0.0932, 0.9951, 0.5779], ["O", 0.8073, 0.3167, 0.4294], ["O", 0.6851, 0.4596, 0.3899], ["Ti", 0.5077, 0.6734, 0.362], ["O", 0.5843, 0.4842, 0.4862], ["Ti", 0.7567, 0.2111, 0.3685], ["O", 0.493, 0.8919, 0.5874], ["O", 0.9958, 0.577, 0.6553], ["Ti", 0.0397, 0.7387, 0.3815], ["Al", 0.5468, 0.9391, 0.8557], ["H", 0.9755, 0.5068, 0.246], ["H", 0.3101, 0.6403, 0.315], ["H", 0.1767, 0.2702, 0.3274], ["H", 0.7565, 0.8974, 0.2523], ["H", 0.4334, 0.0496, 0.8621], ["H", 0.7308, 0.1351, 0.8612], ["H", 0.8405, 0.9804, 0.8585], ["H", 0.1107, 0.1715, 0.8426]]}, "structure_after_r2scan": {"lattice_angstrom": [[12.271, 0.0, 0.0], [-6.135, 10.627, 0.0], [0.0, 0.0, 25.464]], "sites_fractional": [["Mo", 0.1283, 0.5946, 0.052], ["Te", 0.7934, 0.2605, 0.982], ["Te", 0.7952, 0.2593, 0.1225], ["Mo", 0.2929, 0.9266, 0.0523], ["Te", 0.9608, 0.5946, 0.9815], ["Te", 0.9628, 0.5986, 0.1209], ["Mo", 0.128, 0.095, 0.0523], ["Te", 0.7915, 0.7606, 0.9818], ["Te", 0.796, 0.7622, 0.1239], ["Mo", 0.2942, 0.4275, 0.0534], ["Te", 0.9602, 0.0936, 0.9817], ["Te", 0.9619, 0.0954, 0.1232], ["Mo", 0.4586, 0.7585, 0.0548], ["Te", 0.1288, 0.4277, 0.9814], ["Te", 0.1264, 0.4278, 0.1232], ["Mo", 0.4606, 0.2615, 0.0537], ["Te", 0.1282, 0.9292, 0.9809], ["Te", 0.127, 0.9281, 0.1227], ["Mo", 0.6284, 0.5946, 0.0542], ["Te", 0.2955, 0.2626, 0.9823], ["Te", 0.293, 0.2603, 0.1239], ["Mo", 0.7945, 0.9275, 0.0534], ["Te", 0.4618, 0.5945, 0.9836], ["Te", 0.4602, 0.5925, 0.125], ["Mo", 0.6271, 0.0941, 0.0533], ["Te", 0.2956, 0.7605, 0.9822], ["Te", 0.2915, 0.7602, 0.124], ["Mo", 0.7948, 0.4273, 0.0528], ["Te", 0.4613, 0.096, 0.9832], ["Te", 0.4585, 0.0921, 0.1235], ["Mo", 0.9607, 0.7637, 0.0514], ["Te", 0.6274, 0.4283, 0.9831], ["Te", 0.6292, 0.4268, 0.1244], ["Mo", 0.9614, 0.261, 0.052], ["Te", 0.624, 0.924, 0.9852], ["Te", 0.6274, 0.9276, 0.1245], ["O", 0.4915, 0.4693, 0.6611], ["O", 0.2753, 0.8026, 0.5317], ["O", 0.6958, 0.0578, 0.4317], ["O", 0.6688, 0.8773, 0.5257], ["Ti", 0.2467, 0.4541, 0.5913], ["O", 0.8207, 0.9013, 0.3452], ["Al", 0.1236, 0.2346, 0.4879], ["O", 0.7206, 0.6892, 0.441], ["O", 0.0135, 0.8809, 0.4204], ["O", 0.9846, 0.2064, 0.4538], ["Al", 0.7404, 0.071, 0.7601], ["Al", 0.3156, 0.5424, 0.4647], ["O", 0.8208, 0.216, 0.7883], ["O", 0.2305, 0.546, 0.7836], ["O", 0.4412, 0.3825, 0.3971], ["Al", 0.8659, 0.5762, 0.6147], ["O", 0.4553, 0.2311, 0.4738], ["O", 0.6355, 0.7173, 0.6976], ["Al", 0.966, 0.8554, 0.5858], ["O", 0.8744, 0.7899, 0.7486], ["O", 0.5959, 0.315, 0.6603], ["Ti", 0.3744, 0.6609, 0.8356], ["O", 0.7852, 0.9562, 0.7444], ["O", 0.3758, 0.6292, 0.3207], ["O", 0.7426, 0.9743, 0.6201], ["O", 0.0683, 0.9962, 0.7657], ["O", 0.702, 0.0612, 0.8811], ["Al", 0.729, 0.5754, 0.3357], ["O", 0.0746, 0.4176, 0.7034], ["O", 0.2957, 0.4113, 0.7377], ["Ti", 0.2658, 0.7928, 0.4622], ["Al", 0.2451, 0.5293, 0.7123], ["Al", 0.6132, 0.4528, 0.6289], ["O", 0.7737, 0.1695, 0.5185], ["O", 0.5793, 0.7069, 0.5944], ["O", 0.4974, 0.7843, 0.8726], ["Ti", 0.9584, 0.3642, 0.766], ["Al", 0.3919, 0.0774, 0.4979], ["Ti", 0.9791, 0.4219, 0.6464], ["O", 0.0696, 0.4133, 0.3708], ["Ti", 0.6705, 0.2361, 0.6953], ["Al", 0.6133, 0.992, 0.6394], ["Al", 0.8256, 0.4785, 0.4227], ["Al", 0.9023, 0.9388, 0.7769], ["O", 0.5003, 0.3293, 0.5802], ["Al", 0.3572, 0.9085, 0.5814], ["O", 0.4595, 0.597, 0.4266], ["O", 0.4573, 0.7995, 0.4753], ["Ti", 0.8334, 0.0608, 0.4854], ["O", 0.0745, 0.8388, 0.6832], ["Al", 0.5077, 0.6212, 0.653], ["O", 0.5094, 0.0365, 0.4818], ["Ti", 0.6606, 0.1843, 0.4698], ["Al", 0.2168, 0.1184, 0.7858], ["O", 0.5026, 0.2253, 0.3177], ["Ti", 0.4148, 0.1036, 0.7404], ["O", 0.6369, 0.0821, 0.3293], ["Al", 0.5561, 0.3517, 0.5173], ["Ti", 0.849, 0.8296, 0.4048], ["O", 0.6083, 0.615, 0.3496], ["O", 0.6003, 0.9475, 0.7881], ["O", 0.3485, 0.5851, 0.6541], ["O", 0.8893, 0.4423, 0.2228], ["O", 0.7137, 0.5016, 0.2763], ["O", 0.8706, 0.161, 0.3549], ["O", 0.2416, 0.375, 0.4532], ["O", 0.5958, 0.1975, 0.4029], ["O", 0.7627, 0.582, 0.6655], ["O", 0.8734, 0.7072, 0.3559], ["O", 0.3081, 0.197, 0.6409], ["Ti", 0.2283, 0.3949, 0.8066], ["O", 0.6238, 0.2154, 0.234], ["Al", 0.4435, 0.1873, 0.6201], ["Ti", 0.5915, 0.8234, 0.7388], ["O", 0.2623, 0.9658, 0.4651], ["O", 0.3855, 0.9543, 0.2898], ["O", 0.7212, 0.539, 0.5733], ["O", 0.2359, 0.3479, 0.6425], ["O", 0.114, 0.4708, 0.5984], ["Al", 0.1489, 0.6478, 0.7815], ["O", 0.9963, 0.5151, 0.789], ["Al", 0.7381, 0.8395, 0.5835], ["Ti", 0.7566, 0.6289, 0.508], ["O", 0.2724, 0.7389, 0.8296], ["O", 0.1471, 0.2373, 0.3633], ["Ti", 0.1554, 0.16, 0.6076], ["O", 0.963, 0.5617, 0.3857], ["Ti", 0.7644, 0.2614, 0.5744], ["O", 0.6709, 0.3006, 0.5204], ["O", 0.1054, 0.7347, 0.4447], ["O", 0.7892, 0.3451, 0.3211], ["O", 0.3121, 0.1489, 0.3857], ["O", 0.4729, 0.6967, 0.773], ["O", 0.1729, 0.7037, 0.3445], ["O", 0.3815, 0.8824, 0.4], ["O", 0.8391, 0.3473, 0.7013], ["Al", 0.1025, 0.7455, 0.6429], ["O", 0.5046, 0.8546, 0.6849], ["O", 0.3354, 0.2126, 0.7387], ["Al", 0.112, 0.5642, 0.3861], ["O", 0.5778, 0.201, 0.7569], ["O", 0.2277, 0.6761, 0.7165], ["O", 0.6393, 0.1489, 0.6155], ["O", 0.3887, 0.0644, 0.5679], ["Al", 0.2763, 0.2721, 0.4108], ["Al", 0.181, 0.0089, 0.4198], ["O", 0.8343, 0.7933, 0.5393], ["O", 0.2288, 0.6128, 0.439], ["O", 0.8471, 0.5703, 0.4793], ["Al", 0.5757, 0.5327, 0.4208], ["Al", 0.3411, 0.3309, 0.6879], ["Ti", 0.5049, 0.7789, 0.5403], ["O", 0.4299, 0.9697, 0.8575], ["O", 0.9927, 0.7269, 0.5905], ["O", 0.2973, 0.0423, 0.8054], ["Ti", 0.7404, 0.3762, 0.2572], ["O", 0.6839, 0.0866, 0.6984], ["Al", 0.292, 0.8671, 0.3427], ["O", 0.8471, 0.4256, 0.5976], ["O", 0.0221, 0.1245, 0.6474], ["Al", 0.8948, 0.107, 0.611], ["O", 0.9111, 0.9858, 0.8411], ["O", 0.9164, 0.0697, 0.5452], ["O", 0.7093, 0.9572, 0.2697], ["Ti", 0.4824, 0.253, 0.3861], ["Al", 0.5312, 0.9287, 0.4296], ["O", 0.5844, 0.8528, 0.3764], ["Ti", 0.5272, 0.1061, 0.2867], ["O", 0.33, 0.5019, 0.8589], ["O", 0.2699, 0.8285, 0.637], ["O", 0.8423, 0.9481, 0.4454], ["O", 0.8472, 0.8336, 0.6334], ["O", 0.4389, 0.082, 0.672], ["Al", 0.0429, 0.8417, 0.7473], ["Al", 0.0195, 0.2621, 0.3865], ["O", 0.1692, 0.2802, 0.5526], ["O", 0.3527, 0.5742, 0.5339], ["O", 0.1238, 0.7873, 0.7869], ["Ti", 0.738, 0.9851, 0.3394], ["O", 0.3668, 0.9266, 0.7485], ["Al", 0.289, 0.8911, 0.8116], ["Al", 0.788, 0.7302, 0.6885], ["O", 0.1784, 0.9087, 0.3617], ["O", 0.8937, 0.2502, 0.6125], ["Al", 0.3461, 0.8247, 0.6963], ["O", 0.1712, 0.1396, 0.4545], ["O", 0.1964, 0.2185, 0.8288], ["O", 0.0611, 0.3246, 0.8061], ["O", 0.0991, 0.0047, 0.5791], ["O", 0.8113, 0.3264, 0.4299], ["O", 0.6855, 0.4687, 0.3916], ["Ti", 0.5065, 0.6818, 0.3639], ["O", 0.5866, 0.4927, 0.4881], ["Ti", 0.7586, 0.2277, 0.3669], ["O", 0.4968, 0.8988, 0.5868], ["O", 0.0015, 0.5837, 0.656], ["Ti", 0.0396, 0.7478, 0.3817], ["Al", 0.5618, 0.9425, 0.8558], ["H", 0.954, 0.529, 0.2279], ["H", 0.3109, 0.6473, 0.3102], ["H", 0.166, 0.2528, 0.3264], ["H", 0.7446, 0.9137, 0.2511], ["H", 0.4481, 0.0527, 0.8681], ["H", 0.7494, 0.1385, 0.8614], ["H", 0.8449, 0.9908, 0.8594], ["H", 0.1123, 0.1742, 0.8441]]}, "definitions": "The barrier for holes is the channel's valence edge less the insulator's, and that for electrons is the insulator's conduction edge less the channel's. By our own rule, the glass's valence edge passes over one filled level for every 20 anions, which in oxides usually puts it 0.2 to 0.7 eV under the highest, and with nitrogen can put it further. Its conduction edge passes over up to as many empty levels that are spread over fewer than ten atoms.", "run_times": ["r²SCAN and HSE06 on the channel in our DFT code, 2 runs (3 to 12 atoms): 17 to 235 s each on 16 vCPUs (AMD EPYC, Intel Xeon).", "melt, quench and vibrations of the glass with PET-MAD, 6 runs (116 atoms): 2,642 to 3,675 s each on 4 vCPUs (AMD EPYC).", "r²SCAN relaxation of the glass in our DFT code, 6 runs (116 atoms): 158 to 396 s each on 16 vCPUs (AMD EPYC, Intel Xeon).", "levels of the glass in our DFT code, once with HSE06 and twice with dielectric-dependent PBE0, 6 runs (116 atoms): 231 to 496 s each on 16 vCPUs (AMD EPYC, Intel Xeon).", "melt and quench of the film with PET-MAD, 16 runs (166 atoms): 1,756 to 3,753 s each on 4 vCPUs (AMD EPYC, Intel Xeon).", "relaxation of the sheet on the film with PET-MAD and D3, 16 runs (202 atoms): 472 to 1,254 s each on 4 vCPUs (AMD EPYC).", "r²SCAN+rVV10 relaxation of the stack in our DFT code, 16 runs (202 atoms): 132 to 558 s each on 16 vCPUs (AMD EPYC, Intel Xeon)."]}